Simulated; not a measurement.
{"formula": "MnIrPtGa", "space_group": "I-4m2", "property": "magnetocrystalline anisotropy and orbital moments", "method": {"name": "r²SCAN with spin–orbit coupling, in the projected form, by second variation, summed by tetrahedra", "program": "dft", "known_error": "On 20 ferromagnetic metals in our tests, given their measured structures and orders, it had the measured easy direction for 16 and the anisotropy constant within a factor of two for 10, but another order can reverse its sign. r²SCAN has no unique form for spins that can tilt. On 60 random magnets with small cells, in the DFT code but with smearing, older PAW data and coarser k-meshes, the spin–orbit part in its multicollinear form, which we trust less, differed from the projected form's by a median of 21%, and had the other sign for 6. In the projected form, second variation came within 10% of self-consistent runs for 56 of the 58 of those that had both."}, "notes": ["With so heavy an element, second variation can be a third off a self-consistent result.", "The anisotropy is for 0 K, and includes the dipolar energy. We haven't tested the orbital moments against measurements.", "The remaining notes are on the crystal's structure and ground state.", "r²SCAN can give a metal moments that are too large, or that the real one lacks, and can choose the wrong order."], "structure": {"cell": {"a": 4.043, "c": 6.967}, "sites": [["Mn", "2a", 0, 0, 0], ["Ir", "2c", 0, 0.5, 0.25], ["Pt", "2d", 0, 0.5, 0.75], ["Ga", "2b", 0, 0, 0.5]], "relaxed_in": "r²SCAN", "starting_structure": "a calculated one from the Alexandria database"}, "values": {"anisotropy_constant_MJ_per_m3": 11.5, "anisotropy_energy_meV_per_magnetic_atom": 4.1, "easy_axis": "c", "direction_is_clear_of_the_k_point_error": true, "orbital_moments_μB": {"spins along c": {"Mn": 0.058}, "spins along a": {"Mn": 0.045}}}, "ground_state": {"method": "r²SCAN", "program": "dft", "energy_above_hull_meV_per_atom": 9, "magnetic_order": "antiferromagnetic"}, "notes_on_the_results": {"notes": ["In the calculated order, spins are parallel out to 4.04 Å, and opposed in all of the Mn–Mn pairs at 4.51 Å and in none at 5.72 Å. The real crystal's pattern can be another.", "Spin–orbit coupling is added to the collinear state by second variation. In r²SCAN the spin moments within atomic spheres are Mn ±3.86, Ga ±0.04 μB.", "The easy axis is c. Spins at right angles to it, along a, cost 4.09 meV per magnetic atom more, so K = 11.51 MJ/m³, to within about 0.50 from the k-points and how they are summed.", "In meV per magnetic atom, the energy along a less that along c is made of +4.21 from spin–orbit coupling in second variation with smearing, −0.06 from removing the smearing and −0.06 from the dipolar fields between the atoms (without a sample's shape). Half the change in each element's spin–orbit energy is Mn −0.46, Ir +3.36, Pt +1.19, Ga +0.06. That splits what two elements cause together equally between them, and would add up to the first part if second order were exact.", "Orbital moments are means over a site's atoms, projected on orthogonalised (Löwdin) atomic orbitals, in second variation, and positive where parallel to the atom's spin.", "The dipolar part is summed over the spin density of the run without spin–orbit coupling. It leaves out each atom's field on itself, taking an atom to be all the points that lie nearest to it.", "In its projected form, r²SCAN sees the spin density only along the direction that is being tested, so a tilt of the spins away from that direction has no exchange field.", "The finest k-mesh has 3,456 points. The directions' energies are summed on it by tetrahedra, which have no smearing but converge more slowly with the k-mesh. The density, the spin and orbital moments and the elements' shares have a Gaussian smearing of 0.1 eV. The PAW data and the cutoff, of 627 eV, are the defaults of the DFT code."]}, "run_times": {"this_property": ["r²SCAN single point (8 atoms, 432 k-points, spin-polarised): 43 s on 4 vCPUs (Intel Xeon).", "NumPy and SciPy, dipolar sum over the spin density: 5 s on 4 vCPUs (Intel Xeon).", "r²SCAN single point with force-theorem magnetic anisotropy, continued from the converged state (8 atoms, 432 k-points, 3,456-point k-mesh for the non-self-consistent bands, spin-polarised): 6.5 min on 4 vCPUs (Intel Xeon).", "Together these used 29 vCPU-minutes."]}}